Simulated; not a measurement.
{"step": "CH2CCC* → CH2C* + C2*", "covered_by": "Si*, 15 in the cell, or 13.0 a nm²", "face": "NiSi(111)", "about": "Part of a network of reactions for the thermal atomic layer deposition of NiSi on itself. The slab was cut from the crystal at rev-vdW-DF2's lattice (a = 5.156, b = 3.364, c = 5.600 Å), and is 8.2 Å thick, with its lowest 57% of atoms held and Ni and Si outermost. In rev-vdW-DF2 it had the lowest surface energy, by only 1 to 3%, of 39 endings of 9 low-index faces that aren't polar, each in its smallest cell, at chemical potentials midway between those of the film's equilibria with its two neighbouring solids. In rev-vdW-DF2's tests of this slab with Cl, CO and an adatom, a finer k-mesh than the energies' moved an energy of adsorption by up to 0.01 eV (0.8%), a wider cell (where the site was the same) by 0.009 eV (0.7%), and more held layers by 0.03 eV (2.3%), where the percentages are of those energies' mean size.", "method": "Plane-wave PAW DFT in our DFT code. rev-vdW-DF2 made the structures and vibrations, from starts that learned potentials proposed, and r²SCAN+rVV10, optB88-vdW and RPBE are single points on those structures. optB88-vdW is close kin to rev-vdW-DF2, so their agreement shows little. RPBE has no dispersion, so it binds large fragments too weakly, to the slab and to each other. A star marks what is adsorbed. Energies are electronic, with no zero-point energy unless they say so. PET-MAD ran with D3 dispersion. The slab is Ni42Si48, with its lowest 51 atoms held, in a cell of 1.16 nm² by 25 Å, with a dipole correction. Its k-mesh is 2×2 shifted for structures and 3×3 shifted for energies, which are extrapolated from a Gaussian smearing of 0.2 eV. Each energy had a search for lower electronic states. rev-vdW-DF2's also tested for a magnet, and the other methods have spin only where it found one. In a bond or a structure the slab's atoms are marked (s) and the layer's (l), and z is from the slab's highest atom under the layer alone. Atoms count as bonded within 1.22 times the sum of their covalent radii plus 0.1 Å, and hollows of different stacking aren't told apart. Wavenumbers are with the slab held still, so by the reduced mass the stretch of a bond to one of its atoms is too low, by up to about half where that atom is much the lighter. The layer is held still too, so the stretch of a heavy atom's bond to one of its light atoms can be several times too low. The layer serves as the surface. Its atoms stay near their places in the lowest arrangement found in which all touch the slab, and none of the slab's moves by over about 1.8 Å. Each energy is taken against that layer alone. Whatever the equation names is added to the whole layer. Whether such a layer would form, or last at a process's temperature, isn't tested here. Each reactant and product is at its lowest found, in a cell of its own with the whole layer.", "the_layer_alone_in_rev-vdW-DF2": {"copies_by_their_bonds": {"Si to 2 Si": 6, "Si to 2 Ni and 1 Si": 3, "Si to 1 Ni and 2 Si": 3, "Si to 1 Ni and 1 Si": 3}, "contacts_of_bonding_length_between_copies": {"Si–Si": 21}}, "search": "The learned potential PET-MAD began 18 scans and 40 guesses with the bonds half made, and refined the lowest. DFT tried 2 of its lowest paths, and a lower one may exist. Moves between sites are taken to be faster than the step.", "known_errors": ["Against 15 barriers of small molecules on Ru, Rh, Ir and NiAl, derived from measurements (three are those of functionals that match molecular beams, one of them RPBE), the mean absolute error was 0.41 eV (46% of the mean size) in rev-vdW-DF2, 0.50 (55%) in r²SCAN+rVV10, 0.35 (39%) in optB88-vdW and 0.16 (18%) in RPBE. On average rev-vdW-DF2 put the 7 from the gas 0.56 eV (77%) too low, the 5 splittings on the surface 0.29 eV (31%) too low and the 3 recombinations 0.28 eV (22%) too high. In rev-vdW-DF2, 29 differences between them of over 0.2 eV (0.87 on average) were 58% off, and 86% had the right sign. So rev-vdW-DF2 missed our pass mark (0.2 eV and 25%, with differences under 50% off and 85% right in sign). RPBE met it. Trends between faces are barely tested. No measured case had a halogen, a precursor or a large ligand, or was on Mo or a silicide.", "That check is of clean faces. Among spectators only two values were checked, water's binding among O on Ru and CO's barrier to burning among O on Rh (with 0.44 of a layer, against the measured 0.5), and the mean absolute error was 0.18 eV (20% of the mean size) in rev-vdW-DF2, 0.33 (37%) in r²SCAN+rVV10, 0.18 (21%) in optB88-vdW and 0.27 (30%) in RPBE. These are too few for a pass.", "A lower arrangement may exist. A fragment that is no step's reactant has seldom had such a start.", "Of 161 random states and tops on covered faces, a search twice as long from another seed found one lower by over 0.1 eV for 29 (18%), by 1.12 eV at most, and only a higher one for 25. It found one for 1 of the 2 that had none.", "In 14 random cases with no spin in the narrower cells, VASP's r²SCAN+rVV10 gave the saddles' heights over their two ends within 0.008 eV of this program's on average (1.0% of their mean size), and 0.04 eV at worst."], "outcome": "The top is a saddle that was converged on DFT's forces, with a negative curvature along its mode. DFT relaxations from its two sides gave the structures before and after it. Those could stop at 0.05 eV/Å, so either may be a shelf and no true minimum.", "top_above_the_reactants_eV": {"covered": {"rev-vdW-DF2": 1.52, "r²SCAN+rVV10": 1.5, "optB88-vdW": 1.48, "RPBE": 1.45, "range": "0.07 eV, 5% of their mean size (0.04 eV without RPBE)"}, "clean": {"rev-vdW-DF2": 2.04, "r²SCAN+rVV10": 2.25, "optB88-vdW": 1.97, "RPBE": 1.79}}, "top_above_the_products_eV": {"covered": {"rev-vdW-DF2": 1.2, "r²SCAN+rVV10": 1.25, "optB88-vdW": 1.28, "RPBE": 1.13, "range": "0.15 eV, 12% of their mean size (0.08 eV without RPBE)"}, "clean": {"rev-vdW-DF2": 1.52, "r²SCAN+rVV10": 1.78, "optB88-vdW": 1.48, "RPBE": 1.36}}, "reaction_energy_eV": {"covered": {"rev-vdW-DF2": 0.32, "r²SCAN+rVV10": 0.24, "optB88-vdW": 0.19, "RPBE": 0.32, "range": "0.13 eV, 49% of their mean size (0.13 eV without RPBE)", "signs": "agree"}, "clean": {"rev-vdW-DF2": 0.51, "r²SCAN+rVV10": 0.47, "optB88-vdW": 0.49, "RPBE": 0.43}}, "rise_of_the_top_from_the_clean_face_eV": {"rev-vdW-DF2": 0.61, "r²SCAN+rVV10": 0.79, "optB88-vdW": 0.54, "RPBE": 0.72, "range": "0.25 eV, 38% of their mean size (0.25 eV without RPBE)", "signs": "agree"}, "rates": {"about": "By transition-state theory, at kT/h over the highest in free energy of the top and the two sides, with no tunnelling, diffusion or count of equivalent paths. Where two fragments meet, a constant is per site, and is to be multiplied by both coverages. The adsorbate's atoms vibrate harmonically on a rigid slab, with imaginary modes and those under 50 cm⁻¹ raised to that, which understates the entropy of what is loosely bound. They leave out the layer's own vibrations and the entropy of its arrangements.", "°C": [200, 300, 400], "forward": {"rev-vdW-DF2_zero_point_change_to_the_top_eV": -0.1, "rev-vdW-DF2_prefactor_over_the_top_at_300_°C_per_s": "4.3e+13", "log10_rate_constant_per_s": {"rev-vdW-DF2": [-1.6, 1.1, 3.1], "r²SCAN+rVV10": [-1.4, 1.3, 3.3], "optB88-vdW": [-1.2, 1.5, 3.4], "RPBE": [-0.9, 1.8, 3.6], "range": [0.7, 0.7, 0.5], "range_without_RPBE": [0.4, 0.4, 0.3]}}, "backward": {"rev-vdW-DF2_zero_point_change_to_the_top_eV": -0.07, "rev-vdW-DF2_prefactor_over_the_top_at_300_°C_per_s": "3.6e+13", "log10_rate_constant_per_s": {"rev-vdW-DF2": [1.4, 3.6, 5.2], "r²SCAN+rVV10": [0.8, 3.1, 4.8], "optB88-vdW": [0.5, 2.9, 4.5], "RPBE": [2.1, 4.2, 5.7], "range": [1.6, 1.3, 1.2], "range_without_RPBE": [0.9, 0.7, 0.7]}}}, "in_rev-vdW-DF2": {"apart": {"CH2CCC*": "C to 2 Si; C to 1 Si (×3)", "CH2C*": "C to 2 Si; C to 1 Si", "C2*": "C to 2 Si (×2)"}, "along_the_path": {"before": {"eV_against_the_top_on_the_structures_mesh": -1.28, "parting_C2–C3_Å": 1.5, "bonded": "C to 2 Si; C to 1 Si (×2)"}, "top": {"eV_against_the_top_on_the_structures_mesh": 0.0, "parting_C2–C3_Å": 2.14, "bonded": "C to 2 Si (×2); C to 1 Si"}, "after": {"eV_against_the_top_on_the_structures_mesh": -0.41, "parting_C2–C3_Å": 2.99, "bonded": "C to 2 Si (×2); C to 1 Si"}}, "at_the_top": {"bonds_to_the_slab_Å": {"C1–Si(l)": [1.91, 1.92], "C2–Si(l)": [1.86], "C3–Si(l)": [1.91, 1.92]}, "own_bonds_Å": {"C1–C2": 1.33, "C3–C4": 1.38, "C4–H5": 1.09, "C4–H6": 1.1}, "bader_charge_e": -3.25, "bader_charges_e": {"C1": -1.24, "C2": -0.72, "C3": -1.3, "C4": -0.05, "H5": 0.03, "H6": 0.03}, "work_function_eV": {"the_layer_alone": 4.43, "with_it": 4.25}, "wavenumbers_cm-1": "296i 130 185 302 315 396 420 467 535 554 652 812 1036 1297 1439 1467 2998 3082", "structure_Å": "C1 0.00 0.00 2.52; C2 -0.33 -1.28 2.63; C3 1.27 -2.69 2.81; C4 1.67 -2.67 4.14; H5 1.64 -3.55 4.78; H6 1.98 -1.73 4.61; Si(l) 1.68 0.40 1.68; Si(l) -1.01 1.46 1.82; Si(l) -1.68 -2.32 1.89; Si(l) 1.34 -4.33 1.85; Si(l) 2.42 -1.84 1.53"}}, "doubts": ["Some of these results are doubtful; see the notes after them."], "notes_on_the_results": {"doubts": ["CH2CCC* moves distant atoms of the slab or the layer by up to 0.46 Å, so its energy may include a change of the face itself.", "C2* moves an atom of the slab or the layer by 0.99 Å, so it doesn't simply lie on the face as that was cut.", "The clean face's top moves an atom of the slab by 0.8 Å, so it doesn't simply lie on the face as that was cut."]}, "run_times": ["a search for a fragment's layers with the learned potential PET-MAD (111 atoms): 1,681 s on 16 vCPUs (AMD EPYC).", "anneals by molecular dynamics, and relaxations with a learned potential, and not DFT (105 atoms): 44 s on one shared H100.", "relaxations with a learned potential, and not DFT (105 atoms): 4 s on one shared H100.", "rev-vdW-DF2 relaxation of a slab in our DFT code, 4 runs (105 atoms): 53 to 191 s each on 16 vCPUs (AMD EPYC, Intel Xeon).", "rev-vdW-DF2 single point on a slab in our DFT code, with a search for lower electronic states, 3 runs (105 to 111 atoms): 82 to 958 s each on 16 vCPUs (AMD EPYC, Intel Xeon).", "a search for a fragment's poses with the learned potential PET-MAD (111 atoms): 1,111 s on 16 vCPUs (Intel Xeon).", "a search for a step's saddles with the learned potential PET-MAD (111 atoms): 904 s on 16 vCPUs (AMD EPYC).", "rev-vdW-DF2 search for a saddle and its ends in our DFT code, with the learned potential PET-MAD choosing the steps (111 atoms): 1,274 s on 16 vCPUs (AMD EPYC).", "r²SCAN+rVV10 single point on a slab in our DFT code, with a search for lower electronic states, 2 runs (105 to 111 atoms): 137 to 342 s each on 16 vCPUs (AMD EPYC, Intel Xeon).", "optB88-vdW single point on a slab in our DFT code, with a search for lower electronic states, 2 runs (105 to 111 atoms): 40 to 84 s each on 16 vCPUs (AMD EPYC).", "RPBE single point on a slab in our DFT code, with a search for lower electronic states, 2 runs (105 to 111 atoms): 33 to 88 s each on 16 vCPUs (AMD EPYC, Intel Xeon).", "rev-vdW-DF2 force constants of an adsorbate by finite differences in our DFT code (111 atoms): 661 s on 16 vCPUs (Intel Xeon)."]}